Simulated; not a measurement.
{"formula": "BaFe2Si2", "space_group": "I4/mmm", "property": "Bader charges", "method": {"name": "r²SCAN, with Bader's analysis of the density", "program": "our DFT code", "known_error": "In our tests on over 100 crystals, our DFT code's and VASP's mean charges of an element differed by 0.01 e in the median, and by about 0.3 e at most, in perchlorates, where our DFT code's match a calculation with all the electrons."}, "notes": ["A Bader charge is not an oxidation state: in a salt it's usually smaller, and in an alloy it also counts how the atoms share the space.", "Our own script averages the atoms' charges, and gives any maximum of the density on a bond between two like atoms of a non-metal or metalloid to those atoms.", "Electrons between the atoms, as in an electride, count as an atom's unless the density has a maximum there.", "The remaining notes are on the crystal's structure and ground state.", "r²SCAN puts the magnetic metals Cr, Fe and Co too low in energy beside many of their compounds, so one that has been made can seem unstable, most of all where that element is among its competing phases.", "r²SCAN can give a metal moments that are too large, or that the real one lacks, and can choose the wrong order."], "caution": "The crystal's structure or ground state is in some doubt; see the notes after the results.", "structure": {"cell": {"a": 4.184, "c": 11.596}, "sites": [["Ba", "2a", 0, 0, 0], ["Fe", "4d", 0, 0.5, 0.25], ["Si", "4e", 0, 0, 0.3341]], "relaxed_in": "r²SCAN", "starting_structure": "a calculated one from the Alexandria database"}, "values": {"mean_charges_e": {"Ba": 1.27, "Fe": -0.09, "Si": -0.55}, "mean_basin_volumes_Å3": {"Ba": 26.5, "Fe": 15.0, "Si": 22.5}}, "ground_state": {"method": "r²SCAN", "program": "our DFT code", "energy_above_hull_meV_per_atom": 139, "magnetic_order": "antiferromagnetic"}, "notes_on_the_results": {"notes": ["The remaining notes are on the crystal's structure and ground state.", "In its magnetic order, a distortion shifts atoms by up to 0.02 Å, which is averaged out in the structure that is given."]}, "run_times": {"this_property": ["Our DFT code, r²SCAN single point with Bader charges (20 atoms, 288 k-points, spin-polarised): 46 s on 16 vCPUs (Intel Xeon)."]}}